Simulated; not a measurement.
{"formula": "Ta2V2AuC3", "space_group": "P6_3/mmc", "property": "plasma frequency and Fermi velocity", "method": {"name": "r²SCAN", "program": "The DFT code and BoltzTraP2 26.3.1", "known_error": "In our tests on 28 metals, its plasma frequencies missed the measured ones by 13% in the median and were mostly too high, most of all in the magnets Fe and FeSn, at 1.7 and 2.6 times the measured."}, "notes": ["BoltzTraP2 interpolated the bands from 4740 irreducible k-points. The sums over the Fermi surface are at 300 K, without spin–orbit coupling, averaged over magnetic domains. The plasma frequency is Drude's, unscreened. All electrons are taken to have one mean free path λ, which isn't calculated. Correlations that make electrons heavier are left out.", "These are the figures of the magnetic order that is given, and can change much with that order.", "The remaining notes are on the crystal's structure and ground state.", "r²SCAN can give a metal moments that are too large, or that the real one lacks, and can choose the wrong order."], "caution": "The crystal's structure or ground state is in some doubt; see the notes after the results.", "structure": {"cell": {"a": 3.062, "c": 23.515}, "sites": [["Ta", "4f", "1/3", "2/3", 0.0572], ["V", "4e", 0, 0, 0.1564], ["Au", "2c", "1/3", "2/3", 0.25], ["C", "2a", 0, 0, 0], ["C", "4f", "1/3", "2/3", 0.6139]], "relaxed_in": "r²SCAN", "starting_structure": "a calculated one, made by putting other elements into a structure from the Materials Project or the Crystallography Open Database and relaxing it with the learned potential PET-OMat"}, "values": {"plasma_frequency_eV": 2.22, "rms_fermi_velocity_1e5_m_per_s": 1.8, "resistivity_times_mean_free_path_1e-16_ohm_m2": 20.7, "lowest_plasma_frequency_eV": 1.79, "highest_plasma_frequency_eV": 2.4, "resistivity_times_mean_free_path_along_best_axis_1e-16_ohm_m2": 17.7, "resistivity_times_mean_free_path_along_worst_axis_1e-16_ohm_m2": 31.4}, "ground_state": {"method": "r²SCAN", "program": "dft", "energy_above_hull_meV_per_atom": 40, "magnetic_order": "antiferromagnetic", "kind_of_order_is_decided_in_this_method": false}, "notes_on_the_results": {"notes": ["The plasma frequency is 2.40 eV in the ab plane and 1.79 along c, with a root mean square of 2.22. On their own k-mesh, these sums have 0.69 states per eV and atom at the Fermi level.", "The resistivity times λ is 17.7 × 10⁻¹⁶ Ω m² in the ab plane and 31.4 along c, with a harmonic mean of 20.7.", "The remaining notes are on the crystal's structure and ground state.", "The magnetic order is undecided, since the lowest states are too close to rank with confidence."]}, "run_times": {"this_property": ["r²SCAN single point with band energies, 28 runs (32 atoms, 384 k-points, spin-polarised): from 86 s (bands at 60 k-points) to 4.3 min (bands at 320 k-points) on 16 vCPUs, summing to 71 min.", "BoltzTraP2, band interpolation and Boltzmann transport, 5 runs (32 atoms, 28 bands): from 5 s (60 irreducible k-points) to 32 s (1,860 irreducible k-points) on 4 vCPUs (AMD EPYC), summing to 56 s.", "BoltzTraP2, band interpolation and Boltzmann transport (32 atoms, 28 bands, 4,740 irreducible k-points): 94 s on 32 vCPUs (Intel Xeon).", "Together these used 20 vCPU-hours."]}}